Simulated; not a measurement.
{"material": "amorphous Ti₀.₆Be₀.₄O₁.₆ on GaN", "family": "amorphous insulators on GaN and silicon carbide", "design": {"channel": "GaN", "host": "Ti", "guest": "Be", "share": 0.4, "nitrogen": 0}, "what": "one periodic stack of amorphous Ti₀.₆Be₀.₄O₁.₆ and GaN(0001), with two interfaces", "formula": "Be18Ga120Ti27H18N120O81", "method": "Quenched from the melt with the learned potential PET-MAD, and partly relaxed in r²SCAN with the channel's inner planes held. The barriers use this stack's line-up, HSE06 edges for the channel, and dielectric-dependent PBE0 edges for the vibrating glass. The channel is two mirrored halves, whose backs are capped with hydrogen and face each other across a gap.", "check_against_measurements": {"summary": "Barriers for holes were compared with 18 photoemission values from three groups, mostly of simple oxides on GaN. A change of insulator within one group's values was 0.63 eV off, against 1.03 eV for predicting no change, but among the metal oxides alone it was hardly better than predicting no change. Barriers for electrons failed the same check (1.6 eV off, no better than no change), and oxynitrides, the interface's own dipole and the other properties are unchecked.", "properties": {"barrier for holes": {"bar": "missed, with an error in a change of 0.63 eV, where 0.5 was allowed and predicting no change gives 1.03", "least_change_taken_as_resolved": "0.65 eV"}}, "failed": {"barrier for electrons": "an error in a change of 1.63 eV, against a bar of 0.50 and 1.60 for predicting no change"}}, "known_limit": "Against 12 measured cases on GaN and SiC, ten of this method's conduction edges were within about 0.8 eV, as often high as low. MgO's was about 3 eV too low, and that of an oxide of Al and Ti 1.5 eV too high. So a change in the barrier for electrons between insulators was no better than predicting none.", "caveats": ["By our own rule, a cell is partly crystallised if its cations' strongest Bragg peak is over half a perfect crystal's. Glassy ones have 0.15 to 0.4 of it, and some lie between.", "The hybrid's gaps of these glasses can miss those of real films by about 2 eV either way. Silica's is 9.9 eV against a measured 8.9 (Afanas'ev and Stesmans, 2000), and MgO's barriers on GaN are 2.3 eV for holes and 0.1 for electrons, against a measured 1.2 and 2.8 (Supardan and colleagues, 2019)."], "against_photoemission": "This very pair wasn't compared. In the check's TiO₂ on GaN, the insulator's conduction edge over the channel's valence edge is 0.53 eV above one group's measured value, and the barrier for holes is 0.34 eV above one group's measured value. This design may miss by another amount.", "quench_ps": 13.8, "partly_crystallised": false, "strongest_bragg_peak_of_the_cations": 0.174, "barriers_ev": {"electrons": 0.763, "holes": 1.135}, "r2scan_gap_at_one_k_point_ev": 2.022, "largest_force_left_ev_angstrom": 0.062, "structure_from_learned_potential": {"lattice_angstrom": [[9.567, 5.524, 0.0], [-9.567, 5.524, 0.0], [0.0, 0.0, 45.483]], "sites_fractional": [["Ga", 0.9916, 0.4946, 0.6161], ["Ga", 0.1852, 0.8384, 0.6218], ["Ga", 0.0017, 0.0044, 0.6161], ["Ga", 0.1619, 0.3368, 0.6193], ["Ga", 0.3291, 0.6828, 0.6185], ["Ga", 0.3346, 0.1702, 0.6156], ["Ga", 0.5032, 0.5054, 0.618], ["Ga", 0.6681, 0.8329, 0.6153], ["Ga", 0.5071, 0.0036, 0.6158], ["Ga", 0.6634, 0.3375, 0.6144], ["Ga", 0.8417, 0.6766, 0.6154], ["Ga", 0.8303, 0.1653, 0.6161], ["N", 0.1556, 0.6618, 0.6025], ["N", 0.3405, 0.005, 0.6032], ["N", 0.1679, 0.1732, 0.6035], ["N", 0.3329, 0.5085, 0.6073], ["N", 0.5026, 0.8345, 0.602], ["N", 0.4981, 0.3397, 0.6015], ["N", 0.669, 0.6676, 0.6025], ["N", 0.8331, 1.0, 0.6018], ["N", 0.6694, 0.1724, 0.602], ["N", 0.8316, 0.5053, 0.6024], ["N", 0.0103, 0.8404, 0.6034], ["N", 0.9967, 0.3315, 0.6021], ["Ga", 0.1649, 0.6666, 0.5602], ["Ga", 0.3333, 0.9996, 0.5603], ["Ga", 0.1667, 0.1678, 0.5602], ["Ga", 0.333, 0.5013, 0.5614], ["Ga", 0.5, 0.833, 0.5595], ["Ga", 0.4996, 0.3343, 0.5593], ["Ga", 0.6669, 0.6663, 0.5596], ["Ga", 0.8334, 0.9999, 0.5594], ["Ga", 0.6671, 0.167, 0.5594], ["Ga", 0.8338, 0.5011, 0.5595], ["Ga", 0.0027, 0.8346, 0.5605], ["Ga", 0.9998, 0.3331, 0.5597], ["N", 0.0, 0.5, 0.5457], ["N", 0.1667, 0.8333, 0.5457], ["N", 0.0, 0.0, 0.5457], ["N", 0.1667, 0.3333, 0.5457], ["N", 0.3333, 0.6667, 0.5457], ["N", 0.3333, 0.1667, 0.5457], ["N", 0.5, 0.5, 0.5457], ["N", 0.6667, 0.8333, 0.5457], ["N", 0.5, 0.0, 0.5457], ["N", 0.6667, 0.3333, 0.5457], ["N", 0.8333, 0.6667, 0.5457], ["N", 0.8333, 0.1667, 0.5457], ["Ga", 0.0, 0.5, 0.5027], ["Ga", 0.1667, 0.8333, 0.5027], ["Ga", 0.0, 0.0, 0.5027], ["Ga", 0.1667, 0.3333, 0.5027], ["Ga", 0.3333, 0.6667, 0.5027], ["Ga", 0.3333, 0.1667, 0.5027], ["Ga", 0.5, 0.5, 0.5027], ["Ga", 0.6667, 0.8333, 0.5027], ["Ga", 0.5, 0.0, 0.5027], ["Ga", 0.6667, 0.3333, 0.5027], ["Ga", 0.8333, 0.6667, 0.5027], ["Ga", 0.8333, 0.1667, 0.5027], ["N", 0.1667, 0.6667, 0.4886], ["N", 0.3333, 1.0, 0.4886], ["N", 0.1667, 0.1667, 0.4886], ["N", 0.3333, 0.5, 0.4886], ["N", 0.5, 0.8333, 0.4886], ["N", 0.5, 0.3333, 0.4886], ["N", 0.6667, 0.6667, 0.4886], ["N", 0.8333, 1.0, 0.4886], ["N", 0.6667, 0.1667, 0.4886], ["N", 0.8333, 0.5, 0.4886], ["N", 0.0, 0.8333, 0.4886], ["N", 1.0, 0.3333, 0.4886], ["Ga", 0.1667, 0.6667, 0.4456], ["Ga", 0.3333, 1.0, 0.4456], ["Ga", 0.1667, 0.1667, 0.4456], ["Ga", 0.3333, 0.5, 0.4456], ["Ga", 0.5, 0.8333, 0.4456], ["Ga", 0.5, 0.3333, 0.4456], ["Ga", 0.6667, 0.6667, 0.4456], ["Ga", 0.8333, 1.0, 0.4456], ["Ga", 0.6667, 0.1667, 0.4456], ["Ga", 0.8333, 0.5, 0.4456], ["Ga", 0.0, 0.8333, 0.4456], ["Ga", 1.0, 0.3333, 0.4456], ["N", 0.0, 0.5, 0.4315], ["N", 0.1667, 0.8333, 0.4315], ["N", 0.0, 0.0, 0.4315], ["N", 0.1667, 0.3333, 0.4315], ["N", 0.3333, 0.6667, 0.4315], ["N", 0.3333, 0.1667, 0.4315], ["N", 0.5, 0.5, 0.4315], ["N", 0.6667, 0.8333, 0.4315], ["N", 0.5, 0.0, 0.4315], ["N", 0.6667, 0.3333, 0.4315], ["N", 0.8333, 0.6667, 0.4315], ["N", 0.8333, 0.1667, 0.4315], ["Ga", 0.0, 0.5, 0.3885], ["Ga", 0.1667, 0.8333, 0.3885], ["Ga", 0.0, 0.0, 0.3885], ["Ga", 0.1667, 0.3333, 0.3885], ["Ga", 0.3333, 0.6667, 0.3885], ["Ga", 0.3333, 0.1667, 0.3885], ["Ga", 0.5, 0.5, 0.3885], ["Ga", 0.6667, 0.8333, 0.3885], ["Ga", 0.5, 0.0, 0.3885], ["Ga", 0.6667, 0.3333, 0.3885], ["Ga", 0.8333, 0.6667, 0.3885], ["Ga", 0.8333, 0.1667, 0.3885], ["N", 0.1667, 0.6667, 0.3744], ["N", 0.3333, 1.0, 0.3744], ["N", 0.1667, 0.1667, 0.3744], ["N", 0.3333, 0.5, 0.3744], ["N", 0.5, 0.8333, 0.3744], ["N", 0.5, 0.3333, 0.3744], ["N", 0.6667, 0.6667, 0.3744], ["N", 0.8333, 1.0, 0.3744], ["N", 0.6667, 0.1667, 0.3744], ["N", 0.8333, 0.5, 0.3744], ["N", 0.0, 0.8333, 0.3744], ["N", 1.0, 0.3333, 0.3744], ["H", 0.3333, 1.0, 0.352], ["H", 0.1667, 0.1667, 0.352], ["H", 0.3333, 0.5, 0.352], ["H", 0.5, 0.8333, 0.352], ["H", 0.6667, 0.6667, 0.352], ["H", 0.6667, 0.1667, 0.352], ["H", 0.8333, 0.5, 0.352], ["H", 0.0, 0.8333, 0.352], ["H", 1.0, 0.3333, 0.352], ["Ga", 0.998, 0.5055, 0.004], ["Ga", 0.1659, 0.8328, 0.0021], ["Ga", 0.9988, 0.0012, 0.9966], ["Ga", 0.1675, 0.3339, 0.0066], ["Ga", 0.3319, 0.6685, 0.9982], ["Ga", 0.3334, 0.165, 0.001], ["Ga", 0.5025, 0.4997, 0.0009], ["Ga", 0.6721, 0.836, 0.9969], ["Ga", 0.4991, 0.0008, 0.9993], ["Ga", 0.6712, 0.3351, 0.0012], ["Ga", 0.8328, 0.6693, 0.9989], ["Ga", 0.8332, 0.1633, 0.9999], ["N", 0.1683, 0.6672, 0.0157], ["N", 0.3337, 0.9991, 0.0156], ["N", 0.1663, 0.1669, 0.0142], ["N", 0.334, 0.5026, 0.0138], ["N", 0.5018, 0.833, 0.0118], ["N", 0.5014, 0.3308, 0.0143], ["N", 0.6658, 0.6689, 0.0139], ["N", 0.8335, 0.0007, 0.0143], ["N", 0.668, 0.1652, 0.0139], ["N", 0.8315, 0.5048, 0.0158], ["N", 0.9997, 0.8366, 0.0135], ["N", 0.9992, 0.3344, 0.014], ["Ga", 0.168, 0.6676, 0.0578], ["Ga", 0.3339, 0.9997, 0.0576], ["Ga", 0.1658, 0.1642, 0.0575], ["Ga", 0.335, 0.5023, 0.0575], ["Ga", 0.5013, 0.8336, 0.0556], ["Ga", 0.5002, 0.3327, 0.0571], ["Ga", 0.6675, 0.6682, 0.0565], ["Ga", 0.8332, 0.9994, 0.0565], ["Ga", 0.6665, 0.1658, 0.0568], ["Ga", 0.8323, 0.5014, 0.0579], ["Ga", 0.9994, 0.8339, 0.0564], ["Ga", 0.9983, 0.3326, 0.0579], ["N", 0.0, 0.5, 0.0712], ["N", 0.1667, 0.8333, 0.0712], ["N", 0.0, 0.0, 0.0712], ["N", 0.1667, 0.3333, 0.0712], ["N", 0.3333, 0.6667, 0.0712], ["N", 0.3333, 0.1667, 0.0712], ["N", 0.5, 0.5, 0.0712], ["N", 0.6667, 0.8333, 0.0712], ["N", 0.5, 0.0, 0.0712], ["N", 0.6667, 0.3333, 0.0712], ["N", 0.8333, 0.6667, 0.0712], ["N", 0.8333, 0.1667, 0.0712], ["Ga", 0.0, 0.5, 0.1142], ["Ga", 0.1667, 0.8333, 0.1142], ["Ga", 0.0, 0.0, 0.1142], ["Ga", 0.1667, 0.3333, 0.1142], ["Ga", 0.3333, 0.6667, 0.1142], ["Ga", 0.3333, 0.1667, 0.1142], ["Ga", 0.5, 0.5, 0.1142], ["Ga", 0.6667, 0.8333, 0.1142], ["Ga", 0.5, 0.0, 0.1142], ["Ga", 0.6667, 0.3333, 0.1142], ["Ga", 0.8333, 0.6667, 0.1142], ["Ga", 0.8333, 0.1667, 0.1142], ["N", 0.1667, 0.6667, 0.1283], ["N", 0.3333, 1.0, 0.1283], ["N", 0.1667, 0.1667, 0.1283], ["N", 0.3333, 0.5, 0.1283], ["N", 0.5, 0.8333, 0.1283], ["N", 0.5, 0.3333, 0.1283], ["N", 0.6667, 0.6667, 0.1283], ["N", 0.8333, 1.0, 0.1283], ["N", 0.6667, 0.1667, 0.1283], ["N", 0.8333, 0.5, 0.1283], ["N", 0.0, 0.8333, 0.1283], ["N", 1.0, 0.3333, 0.1283], ["Ga", 0.1667, 0.6667, 0.1713], ["Ga", 0.3333, 1.0, 0.1713], ["Ga", 0.1667, 0.1667, 0.1713], ["Ga", 0.3333, 0.5, 0.1713], ["Ga", 0.5, 0.8333, 0.1713], ["Ga", 0.5, 0.3333, 0.1713], ["Ga", 0.6667, 0.6667, 0.1713], ["Ga", 0.8333, 1.0, 0.1713], ["Ga", 0.6667, 0.1667, 0.1713], ["Ga", 0.8333, 0.5, 0.1713], ["Ga", 0.0, 0.8333, 0.1713], ["Ga", 1.0, 0.3333, 0.1713], ["N", 0.0, 0.5, 0.1854], ["N", 0.1667, 0.8333, 0.1854], ["N", 0.0, 0.0, 0.1854], ["N", 0.1667, 0.3333, 0.1854], ["N", 0.3333, 0.6667, 0.1854], ["N", 0.3333, 0.1667, 0.1854], ["N", 0.5, 0.5, 0.1854], ["N", 0.6667, 0.8333, 0.1854], ["N", 0.5, 0.0, 0.1854], ["N", 0.6667, 0.3333, 0.1854], ["N", 0.8333, 0.6667, 0.1854], ["N", 0.8333, 0.1667, 0.1854], ["Ga", 0.0, 0.5, 0.2284], ["Ga", 0.1667, 0.8333, 0.2284], ["Ga", 0.0, 0.0, 0.2284], ["Ga", 0.1667, 0.3333, 0.2284], ["Ga", 0.3333, 0.6667, 0.2284], ["Ga", 0.3333, 0.1667, 0.2284], ["Ga", 0.5, 0.5, 0.2284], ["Ga", 0.6667, 0.8333, 0.2284], ["Ga", 0.5, 0.0, 0.2284], ["Ga", 0.6667, 0.3333, 0.2284], ["Ga", 0.8333, 0.6667, 0.2284], ["Ga", 0.8333, 0.1667, 0.2284], ["N", 0.1667, 0.6667, 0.2425], ["N", 0.3333, 1.0, 0.2425], ["N", 0.1667, 0.1667, 0.2425], ["N", 0.3333, 0.5, 0.2425], ["N", 0.5, 0.8333, 0.2425], ["N", 0.5, 0.3333, 0.2425], ["N", 0.6667, 0.6667, 0.2425], ["N", 0.8333, 1.0, 0.2425], ["N", 0.6667, 0.1667, 0.2425], ["N", 0.8333, 0.5, 0.2425], ["N", 0.0, 0.8333, 0.2425], ["N", 1.0, 0.3333, 0.2425], ["H", 0.3333, 1.0, 0.2649], ["H", 0.1667, 0.1667, 0.2649], ["H", 0.3333, 0.5, 0.2649], ["H", 0.5, 0.8333, 0.2649], ["H", 0.6667, 0.6667, 0.2649], ["H", 0.6667, 0.1667, 0.2649], ["H", 0.8333, 0.5, 0.2649], ["H", 0.0, 0.8333, 0.2649], ["H", 1.0, 0.3333, 0.2649], ["O", 0.856, 0.1779, 0.958], ["Ti", 0.1434, 0.6363, 0.9404], ["Ti", 0.6428, 0.729, 0.7454], ["O", 0.2905, 0.2741, 0.8243], ["Be", 0.7212, 0.5772, 0.8388], ["O", 0.2481, 0.966, 0.7483], ["O", 0.1395, 0.4522, 0.7918], ["O", 0.0105, 0.5532, 0.7093], ["O", 0.9124, 0.6162, 0.7499], ["O", 0.2431, 0.5499, 0.6936], ["O", 0.9844, 0.516, 0.9636], ["O", 0.7694, 0.3201, 0.8108], ["O", 0.4938, 0.476, 0.962], ["Be", 0.1694, 0.4018, 0.9072], ["Be", 0.0064, 0.3067, 0.853], ["Ti", 0.8886, 0.7059, 0.7799], ["Ti", 0.669, 0.9642, 0.6769], ["O", 0.0909, 0.1597, 0.7737], ["Ti", 0.7511, 0.019, 0.8706], ["Ti", 0.5382, 0.4369, 0.787], ["O", 0.8136, 0.5257, 0.8548], ["Ti", 0.8862, 0.3409, 0.9408], ["O", 0.7741, 0.1399, 0.7737], ["O", 0.8208, 0.6786, 0.959], ["O", 0.5465, 0.5077, 0.6593], ["O", 0.9888, 0.2875, 0.7124], ["O", 0.6593, 0.9694, 0.8348], ["Be", 0.0369, 0.7639, 0.8914], ["O", 0.477, 0.6086, 0.7309], ["O", 0.3031, 0.7392, 0.748], ["Be", 0.2824, 0.1006, 0.8827], ["Be", 0.6719, 0.358, 0.9335], ["Be", 0.0054, 0.0054, 0.7857], ["O", 0.3698, 0.2163, 0.6549], ["O", 0.4941, 0.2478, 0.8008], ["O", 0.9829, 0.0199, 0.9582], ["O", 0.1178, 0.3241, 0.8779], ["O", 0.9832, 0.0291, 0.6574], ["O", 0.8229, 0.1312, 0.6571], ["Ti", 0.5605, 0.1618, 0.8967], ["Ti", 0.4785, 0.4588, 0.9236], ["Be", 0.7922, 0.3686, 0.6692], ["O", 0.9861, 0.8787, 0.7635], ["O", 0.7135, 0.865, 0.9573], ["O", 0.6075, 0.0328, 0.8935], ["Ti", 0.646, 0.3551, 0.7205], ["Ti", 0.9789, 0.4501, 0.7986], ["Be", 0.5178, 0.346, 0.6663], ["O", 0.9431, 0.4464, 0.6558], ["O", 0.1759, 0.818, 0.9617], ["O", 0.3545, 0.2709, 0.8756], ["O", 0.1416, 0.0449, 0.7063], ["Ti", 0.3148, 0.9885, 0.9443], ["O", 0.5713, 0.4727, 0.8291], ["O", 0.3695, 0.9862, 0.6926], ["O", 0.3122, 0.4404, 0.9177], ["Ti", 0.6251, 0.2058, 0.7797], ["Ti", 0.7846, 0.7692, 0.931], ["O", 0.6564, 0.3442, 0.6548], ["O", 0.6238, 0.184, 0.7394], ["Ti", 0.059, 0.4343, 0.6874], ["O", 0.9725, 0.6152, 0.8043], ["O", 0.9139, 0.3895, 0.7599], ["O", 0.5101, 0.0214, 0.7862], ["O", 0.7474, 0.0408, 0.713], ["Ti", 0.3184, 0.1062, 0.6897], ["O", 0.0535, 0.2328, 0.8286], ["Be", 0.9208, 0.6355, 0.7135], ["Ti", 0.1657, 0.2122, 0.8575], ["Ti", 0.3309, 0.8955, 0.7684], ["Be", 0.8896, 0.8914, 0.8283], ["O", 0.3278, 0.0638, 0.849], ["O", 0.4815, 0.2896, 0.7021], ["O", 0.062, 0.4354, 0.9226], ["O", 0.636, 0.3888, 0.76], ["O", 0.748, 0.5453, 0.7036], ["O", 0.168, 0.9361, 0.6557], ["Ti", 0.8138, 0.2053, 0.7314], ["Ti", 0.3679, 0.6805, 0.7179], ["O", 0.3772, 0.4128, 0.7773], ["Ti", 0.7972, 0.3499, 0.85], ["O", 0.8403, 0.9843, 0.9095], ["O", 0.118, 0.0555, 0.8807], ["O", 0.1011, 0.3139, 0.6584], ["O", 0.233, 0.8453, 0.8027], ["Be", 0.9406, 0.6574, 0.8373], ["O", 0.2966, 0.6554, 0.9585], ["O", 0.6305, 0.631, 0.9128], ["O", 0.691, 0.6349, 0.7736], ["O", 0.8462, 0.9485, 0.7991], ["O", 0.7253, 0.3454, 0.9629], ["O", 0.846, 0.2089, 0.865], ["O", 0.3018, 0.7861, 0.6485], ["O", 0.2965, 0.1192, 0.9622], ["Be", 0.406, 0.8905, 0.6727], ["O", 0.8604, 0.7249, 0.6571], ["O", 0.0085, 0.7955, 0.7097], ["O", 0.8353, 0.7194, 0.8244], ["O", 0.0616, 0.9715, 0.818], ["O", 0.6695, 0.8161, 0.6568], ["O", 0.5964, 0.247, 0.8606], ["O", 0.132, 0.724, 0.9089], ["Be", 0.946, 0.9499, 0.8889], ["O", 0.5389, 0.3228, 0.9188], ["Ti", 0.7013, 0.6598, 0.679], ["Be", 0.0984, 0.9201, 0.7341], ["Be", 0.9699, 0.5184, 0.7411], ["Ti", 0.179, 0.915, 0.8319], ["O", 0.6033, 0.8384, 0.7672], ["Be", 0.9766, 0.1644, 0.664], ["Ti", 0.6994, 0.9766, 0.795], ["O", 0.4735, 0.0118, 0.9594], ["O", 0.3623, 0.0534, 0.905], ["O", 0.0648, 0.7704, 0.8567], ["O", 0.9898, 0.4339, 0.8413], ["O", 0.7371, 0.7818, 0.7099], ["O", 0.5517, 0.0042, 0.6556], ["Be", 0.854, 0.0203, 0.9443], ["Ti", 0.4454, 0.2691, 0.8403], ["O", 0.7565, 0.3118, 0.9114], ["Ti", 0.1843, 0.3088, 0.7942], ["Ti", 0.0252, 0.9053, 0.6778], ["O", 0.4822, 0.8287, 0.6951], ["O", 0.9324, 0.809, 0.9031], ["O", 0.8632, 0.9415, 0.8586], ["O", 0.7746, 0.316, 0.7015]]}, "structure_after_r2scan": {"lattice_angstrom": [[9.567, 5.524, 0.0], [-9.567, 5.524, 0.0], [0.0, 0.0, 45.483]], "sites_fractional": [["Ga", 0.9904, 0.4914, 0.6162], ["Ga", 0.1844, 0.8353, 0.6216], ["Ga", 0.0005, 0.0013, 0.6164], ["Ga", 0.1605, 0.3333, 0.619], ["Ga", 0.3278, 0.6798, 0.6184], ["Ga", 0.3337, 0.1673, 0.6153], ["Ga", 0.5027, 0.5021, 0.6182], ["Ga", 0.6671, 0.8299, 0.6154], ["Ga", 0.5063, 0.0008, 0.6159], ["Ga", 0.6628, 0.3344, 0.6144], ["Ga", 0.8409, 0.6742, 0.6155], ["Ga", 0.8299, 0.1623, 0.6161], ["N", 0.1543, 0.6589, 0.6024], ["N", 0.3396, 0.0023, 0.6032], ["N", 0.1668, 0.1701, 0.6034], ["N", 0.3324, 0.5058, 0.6073], ["N", 0.5019, 0.832, 0.6019], ["N", 0.4977, 0.337, 0.6015], ["N", 0.6683, 0.6649, 0.6026], ["N", 0.8324, 0.9971, 0.6018], ["N", 0.6689, 0.1696, 0.602], ["N", 0.8309, 0.5029, 0.6024], ["N", 0.0094, 0.8383, 0.6035], ["N", 0.9957, 0.329, 0.6019], ["Ga", 0.1645, 0.6661, 0.5601], ["Ga", 0.3334, 0.9992, 0.5602], ["Ga", 0.1664, 0.1674, 0.5602], ["Ga", 0.3329, 0.5011, 0.5615], ["Ga", 0.5001, 0.8329, 0.5595], ["Ga", 0.4996, 0.3342, 0.5593], ["Ga", 0.6668, 0.6662, 0.5597], ["Ga", 0.8334, 0.9996, 0.5594], ["Ga", 0.6671, 0.1667, 0.5594], ["Ga", 0.8338, 0.501, 0.5596], ["Ga", 0.0024, 0.8344, 0.5606], ["Ga", 0.9996, 0.3329, 0.5597], ["N", 0.0, 0.5, 0.5457], ["N", 0.1667, 0.8333, 0.5457], ["N", 0.0, 0.0, 0.5457], ["N", 0.1667, 0.3333, 0.5457], ["N", 0.3333, 0.6667, 0.5457], ["N", 0.3333, 0.1667, 0.5457], ["N", 0.5, 0.5, 0.5457], ["N", 0.6667, 0.8333, 0.5457], ["N", 0.5, 0.0, 0.5457], ["N", 0.6667, 0.3333, 0.5457], ["N", 0.8333, 0.6667, 0.5457], ["N", 0.8333, 0.1667, 0.5457], ["Ga", 0.0, 0.5, 0.5027], ["Ga", 0.1667, 0.8333, 0.5027], ["Ga", 0.0, 0.0, 0.5027], ["Ga", 0.1667, 0.3333, 0.5027], ["Ga", 0.3333, 0.6667, 0.5027], ["Ga", 0.3333, 0.1667, 0.5027], ["Ga", 0.5, 0.5, 0.5027], ["Ga", 0.6667, 0.8333, 0.5027], ["Ga", 0.5, 0.0, 0.5027], ["Ga", 0.6667, 0.3333, 0.5027], ["Ga", 0.8333, 0.6667, 0.5027], ["Ga", 0.8333, 0.1667, 0.5027], ["N", 0.1667, 0.6667, 0.4886], ["N", 0.3333, 1.0, 0.4886], ["N", 0.1667, 0.1667, 0.4886], ["N", 0.3333, 0.5, 0.4886], ["N", 0.5, 0.8333, 0.4886], ["N", 0.5, 0.3333, 0.4886], ["N", 0.6667, 0.6667, 0.4886], ["N", 0.8333, 1.0, 0.4886], ["N", 0.6667, 0.1667, 0.4886], ["N", 0.8333, 0.5, 0.4886], ["N", 0.0, 0.8333, 0.4886], ["N", 1.0, 0.3333, 0.4886], ["Ga", 0.1667, 0.6667, 0.4456], ["Ga", 0.3333, 1.0, 0.4456], ["Ga", 0.1667, 0.1667, 0.4456], ["Ga", 0.3333, 0.5, 0.4456], ["Ga", 0.5, 0.8333, 0.4456], ["Ga", 0.5, 0.3333, 0.4456], ["Ga", 0.6667, 0.6667, 0.4456], ["Ga", 0.8333, 1.0, 0.4456], ["Ga", 0.6667, 0.1667, 0.4456], ["Ga", 0.8333, 0.5, 0.4456], ["Ga", 0.0, 0.8333, 0.4456], ["Ga", 1.0, 0.3333, 0.4456], ["N", 0.0, 0.5, 0.4315], ["N", 0.1667, 0.8333, 0.4315], ["N", 0.0, 0.0, 0.4315], ["N", 0.1667, 0.3333, 0.4315], ["N", 0.3333, 0.6667, 0.4315], ["N", 0.3333, 0.1667, 0.4315], ["N", 0.5, 0.5, 0.4315], ["N", 0.6667, 0.8333, 0.4315], ["N", 0.5, 0.0, 0.4315], ["N", 0.6667, 0.3333, 0.4315], ["N", 0.8333, 0.6667, 0.4315], ["N", 0.8333, 0.1667, 0.4315], ["Ga", 0.0, 0.5, 0.3885], ["Ga", 0.1667, 0.8333, 0.3885], ["Ga", 0.0, 0.0, 0.3885], ["Ga", 0.1667, 0.3333, 0.3885], ["Ga", 0.3333, 0.6667, 0.3885], ["Ga", 0.3333, 0.1667, 0.3885], ["Ga", 0.5, 0.5, 0.3885], ["Ga", 0.6667, 0.8333, 0.3885], ["Ga", 0.5, 0.0, 0.3885], ["Ga", 0.6667, 0.3333, 0.3885], ["Ga", 0.8333, 0.6667, 0.3885], ["Ga", 0.8333, 0.1667, 0.3885], ["N", 0.1667, 0.6667, 0.3744], ["N", 0.3333, 1.0, 0.3744], ["N", 0.1667, 0.1667, 0.3744], ["N", 0.3333, 0.5, 0.3744], ["N", 0.5, 0.8333, 0.3744], ["N", 0.5, 0.3333, 0.3744], ["N", 0.6667, 0.6667, 0.3744], ["N", 0.8333, 1.0, 0.3744], ["N", 0.6667, 0.1667, 0.3744], ["N", 0.8333, 0.5, 0.3744], ["N", 0.0, 0.8333, 0.3744], ["N", 1.0, 0.3333, 0.3744], ["H", 0.3333, 1.0, 0.352], ["H", 0.1667, 0.1667, 0.352], ["H", 0.3333, 0.5, 0.352], ["H", 0.5, 0.8333, 0.352], ["H", 0.6667, 0.6667, 0.352], ["H", 0.6667, 0.1667, 0.352], ["H", 0.8333, 0.5, 0.352], ["H", 0.0, 0.8333, 0.352], ["H", 1.0, 0.3333, 0.352], ["Ga", 0.9983, 0.5047, 0.0038], ["Ga", 0.166, 0.8312, 0.0017], ["Ga", 0.9993, 0.0001, 0.9965], ["Ga", 0.1679, 0.3336, 0.0065], ["Ga", 0.3328, 0.6675, 0.9982], ["Ga", 0.3333, 0.1647, 0.0006], ["Ga", 0.503, 0.4986, 0.0009], ["Ga", 0.6725, 0.8348, 0.9967], ["Ga", 0.5001, 0.0008, 0.9991], ["Ga", 0.6722, 0.3345, 0.0005], ["Ga", 0.8329, 0.6682, 0.9989], ["Ga", 0.8334, 0.162, 0.9998], ["N", 0.1689, 0.6663, 0.0155], ["N", 0.3341, 0.9984, 0.0151], ["N", 0.1664, 0.1662, 0.0141], ["N", 0.335, 0.5019, 0.0138], ["N", 0.5026, 0.833, 0.0117], ["N", 0.5022, 0.3297, 0.014], ["N", 0.6664, 0.6682, 0.0138], ["N", 0.8343, 0.9999, 0.0141], ["N", 0.6688, 0.1649, 0.0137], ["N", 0.8319, 0.5038, 0.0156], ["N", 0.0003, 0.8352, 0.0134], ["N", 0.9991, 0.3335, 0.0139], ["Ga", 0.168, 0.6676, 0.0577], ["Ga", 0.3338, 0.9995, 0.0573], ["Ga", 0.1659, 0.1641, 0.0574], ["Ga", 0.3352, 0.5023, 0.0574], ["Ga", 0.5014, 0.8338, 0.0556], ["Ga", 0.5005, 0.3325, 0.0569], ["Ga", 0.6675, 0.6682, 0.0565], ["Ga", 0.8332, 0.9992, 0.0564], ["Ga", 0.6665, 0.1658, 0.0567], ["Ga", 0.8321, 0.5012, 0.0577], ["Ga", 0.9995, 0.8337, 0.0563], ["Ga", 0.9982, 0.3326, 0.0578], ["N", 0.0, 0.5, 0.0712], ["N", 0.1667, 0.8333, 0.0712], ["N", 0.0, 0.0, 0.0712], ["N", 0.1667, 0.3333, 0.0712], ["N", 0.3333, 0.6667, 0.0712], ["N", 0.3333, 0.1667, 0.0712], ["N", 0.5, 0.5, 0.0712], ["N", 0.6667, 0.8333, 0.0712], ["N", 0.5, 0.0, 0.0712], ["N", 0.6667, 0.3333, 0.0712], ["N", 0.8333, 0.6667, 0.0712], ["N", 0.8333, 0.1667, 0.0712], ["Ga", 0.0, 0.5, 0.1142], ["Ga", 0.1667, 0.8333, 0.1142], ["Ga", 0.0, 0.0, 0.1142], ["Ga", 0.1667, 0.3333, 0.1142], ["Ga", 0.3333, 0.6667, 0.1142], ["Ga", 0.3333, 0.1667, 0.1142], ["Ga", 0.5, 0.5, 0.1142], ["Ga", 0.6667, 0.8333, 0.1142], ["Ga", 0.5, 0.0, 0.1142], ["Ga", 0.6667, 0.3333, 0.1142], ["Ga", 0.8333, 0.6667, 0.1142], ["Ga", 0.8333, 0.1667, 0.1142], ["N", 0.1667, 0.6667, 0.1283], ["N", 0.3333, 1.0, 0.1283], ["N", 0.1667, 0.1667, 0.1283], ["N", 0.3333, 0.5, 0.1283], ["N", 0.5, 0.8333, 0.1283], ["N", 0.5, 0.3333, 0.1283], ["N", 0.6667, 0.6667, 0.1283], ["N", 0.8333, 1.0, 0.1283], ["N", 0.6667, 0.1667, 0.1283], ["N", 0.8333, 0.5, 0.1283], ["N", 0.0, 0.8333, 0.1283], ["N", 1.0, 0.3333, 0.1283], ["Ga", 0.1667, 0.6667, 0.1713], ["Ga", 0.3333, 1.0, 0.1713], ["Ga", 0.1667, 0.1667, 0.1713], ["Ga", 0.3333, 0.5, 0.1713], ["Ga", 0.5, 0.8333, 0.1713], ["Ga", 0.5, 0.3333, 0.1713], ["Ga", 0.6667, 0.6667, 0.1713], ["Ga", 0.8333, 1.0, 0.1713], ["Ga", 0.6667, 0.1667, 0.1713], ["Ga", 0.8333, 0.5, 0.1713], ["Ga", 0.0, 0.8333, 0.1713], ["Ga", 1.0, 0.3333, 0.1713], ["N", 0.0, 0.5, 0.1854], ["N", 0.1667, 0.8333, 0.1854], ["N", 0.0, 0.0, 0.1854], ["N", 0.1667, 0.3333, 0.1854], ["N", 0.3333, 0.6667, 0.1854], ["N", 0.3333, 0.1667, 0.1854], ["N", 0.5, 0.5, 0.1854], ["N", 0.6667, 0.8333, 0.1854], ["N", 0.5, 0.0, 0.1854], ["N", 0.6667, 0.3333, 0.1854], ["N", 0.8333, 0.6667, 0.1854], ["N", 0.8333, 0.1667, 0.1854], ["Ga", 0.0, 0.5, 0.2284], ["Ga", 0.1667, 0.8333, 0.2284], ["Ga", 0.0, 0.0, 0.2284], ["Ga", 0.1667, 0.3333, 0.2284], ["Ga", 0.3333, 0.6667, 0.2284], ["Ga", 0.3333, 0.1667, 0.2284], ["Ga", 0.5, 0.5, 0.2284], ["Ga", 0.6667, 0.8333, 0.2284], ["Ga", 0.5, 0.0, 0.2284], ["Ga", 0.6667, 0.3333, 0.2284], ["Ga", 0.8333, 0.6667, 0.2284], ["Ga", 0.8333, 0.1667, 0.2284], ["N", 0.1667, 0.6667, 0.2425], ["N", 0.3333, 1.0, 0.2425], ["N", 0.1667, 0.1667, 0.2425], ["N", 0.3333, 0.5, 0.2425], ["N", 0.5, 0.8333, 0.2425], ["N", 0.5, 0.3333, 0.2425], ["N", 0.6667, 0.6667, 0.2425], ["N", 0.8333, 1.0, 0.2425], ["N", 0.6667, 0.1667, 0.2425], ["N", 0.8333, 0.5, 0.2425], ["N", 0.0, 0.8333, 0.2425], ["N", 1.0, 0.3333, 0.2425], ["H", 0.3333, 1.0, 0.2649], ["H", 0.1667, 0.1667, 0.2649], ["H", 0.3333, 0.5, 0.2649], ["H", 0.5, 0.8333, 0.2649], ["H", 0.6667, 0.6667, 0.2649], ["H", 0.6667, 0.1667, 0.2649], ["H", 0.8333, 0.5, 0.2649], ["H", 0.0, 0.8333, 0.2649], ["H", 1.0, 0.3333, 0.2649], ["O", 0.8577, 0.1727, 0.9578], ["Ti", 0.1464, 0.6302, 0.9403], ["Ti", 0.6349, 0.7111, 0.7456], ["O", 0.2856, 0.2535, 0.8246], ["Be", 0.7127, 0.556, 0.8395], ["O", 0.2381, 0.9416, 0.7492], ["O", 0.1283, 0.427, 0.7913], ["O", 0.0069, 0.5383, 0.7101], ["O", 0.9038, 0.5986, 0.7498], ["O", 0.2402, 0.5393, 0.6917], ["O", 0.9876, 0.5124, 0.9633], ["O", 0.7635, 0.2988, 0.8111], ["O", 0.4961, 0.4723, 0.9621], ["Be", 0.1732, 0.3969, 0.9072], ["Be", 0.0047, 0.2912, 0.8533], ["Ti", 0.8805, 0.6881, 0.7801], ["Ti", 0.6656, 0.9567, 0.6766], ["O", 0.084, 0.1379, 0.774], ["Ti", 0.7481, 0.0018, 0.8708], ["Ti", 0.5306, 0.4163, 0.7872], ["O", 0.8066, 0.5047, 0.8547], ["Ti", 0.8893, 0.3359, 0.9409], ["O", 0.7692, 0.1199, 0.7734], ["O", 0.82, 0.6711, 0.959], ["O", 0.5454, 0.4997, 0.6592], ["O", 0.9857, 0.2713, 0.7113], ["O", 0.6551, 0.9537, 0.835], ["Be", 0.0329, 0.7491, 0.8912], ["O", 0.4718, 0.5934, 0.7294], ["O", 0.2962, 0.7188, 0.7475], ["Be", 0.2789, 0.0815, 0.882], ["Be", 0.6765, 0.3523, 0.9325], ["Be", 0.9983, 0.9829, 0.7855], ["O", 0.3694, 0.209, 0.6546], ["O", 0.4873, 0.2271, 0.8006], ["O", 0.9847, 0.0137, 0.9579], ["O", 0.1177, 0.3164, 0.8783], ["O", 0.9823, 0.0229, 0.6577], ["O", 0.8196, 0.1237, 0.6567], ["Ti", 0.5606, 0.1481, 0.8979], ["Ti", 0.4829, 0.4532, 0.9238], ["Be", 0.79, 0.3604, 0.6693], ["O", 0.9756, 0.8585, 0.7623], ["O", 0.715, 0.8599, 0.9571], ["O", 0.6081, 0.02, 0.8941], ["Ti", 0.6438, 0.3379, 0.7204], ["Ti", 0.9713, 0.43, 0.7989], ["Be", 0.5163, 0.337, 0.6665], ["O", 0.9406, 0.44, 0.6558], ["O", 0.1791, 0.816, 0.9613], ["O", 0.3524, 0.2519, 0.8755], ["O", 0.1391, 0.0327, 0.7072], ["Ti", 0.3155, 0.9875, 0.9447], ["O", 0.5648, 0.4515, 0.829], ["O", 0.3663, 0.978, 0.6929], ["O", 0.3188, 0.4363, 0.9159], ["Ti", 0.6212, 0.1888, 0.7794], ["Ti", 0.7846, 0.7614, 0.9309], ["O", 0.6547, 0.3361, 0.6547], ["O", 0.6227, 0.1678, 0.7387], ["Ti", 0.0547, 0.4224, 0.6872], ["O", 0.9639, 0.596, 0.8041], ["O", 0.9042, 0.3705, 0.7596], ["O", 0.5046, 0.0042, 0.785], ["O", 0.7467, 0.026, 0.7127], ["Ti", 0.3148, 0.0975, 0.6893], ["O", 0.0515, 0.2152, 0.8295], ["Be", 0.9183, 0.6219, 0.7135], ["Ti", 0.1675, 0.203, 0.859], ["Ti", 0.3251, 0.8738, 0.7686], ["Be", 0.8833, 0.8697, 0.8283], ["O", 0.3199, 0.043, 0.8487], ["O", 0.4802, 0.2792, 0.7018], ["O", 0.0671, 0.4297, 0.9231], ["O", 0.6296, 0.3685, 0.7599], ["O", 0.7472, 0.5303, 0.7027], ["O", 0.1657, 0.9311, 0.656], ["Ti", 0.8129, 0.1903, 0.7315], ["Ti", 0.3635, 0.6673, 0.7167], ["O", 0.3703, 0.3932, 0.7772], ["Ti", 0.7924, 0.3295, 0.8506], ["O", 0.8396, 0.9717, 0.9093], ["O", 0.1152, 0.0413, 0.8807], ["O", 0.0963, 0.3052, 0.6577], ["O", 0.2308, 0.8204, 0.8033], ["Be", 0.9314, 0.6365, 0.8372], ["O", 0.3006, 0.6524, 0.9584], ["O", 0.6323, 0.6242, 0.912], ["O", 0.6815, 0.6143, 0.7734], ["O", 0.8395, 0.9274, 0.799], ["O", 0.7282, 0.3409, 0.9622], ["O", 0.8448, 0.1916, 0.8649], ["O", 0.2993, 0.7816, 0.6484], ["O", 0.2992, 0.1217, 0.9616], ["Be", 0.4034, 0.8833, 0.6727], ["O", 0.8588, 0.7185, 0.6571], ["O", 0.0057, 0.7807, 0.7092], ["O", 0.8249, 0.6969, 0.8246], ["O", 0.0528, 0.9417, 0.8164], ["O", 0.6688, 0.8116, 0.6567], ["O", 0.5914, 0.2257, 0.8608], ["O", 0.1311, 0.7135, 0.9084], ["Be", 0.9441, 0.9362, 0.8886], ["O", 0.5422, 0.3164, 0.9183], ["Ti", 0.7008, 0.6468, 0.6797], ["Be", 0.0923, 0.9014, 0.7341], ["Be", 0.9622, 0.5016, 0.7416], ["Ti", 0.1728, 0.8916, 0.8315], ["O", 0.5957, 0.8217, 0.7671], ["Be", 0.9725, 0.1568, 0.6647], ["Ti", 0.6946, 0.9581, 0.7952], ["O", 0.4772, 0.0135, 0.9589], ["O", 0.3617, 0.0408, 0.9049], ["O", 0.0558, 0.7493, 0.8565], ["O", 0.9854, 0.4162, 0.8411], ["O", 0.7348, 0.7663, 0.7107], ["O", 0.5476, 0.9976, 0.6555], ["Be", 0.8545, 0.011, 0.9443], ["Ti", 0.4405, 0.2469, 0.8403], ["O", 0.7607, 0.3049, 0.9106], ["Ti", 0.1777, 0.2868, 0.7948], ["Ti", 0.0232, 0.898, 0.6785], ["O", 0.4776, 0.8191, 0.6948], ["O", 0.9303, 0.7958, 0.903], ["O", 0.8606, 0.9248, 0.8582], ["O", 0.772, 0.3001, 0.7009]]}, "definitions": "The barrier for holes is the channel's valence edge less the insulator's, and that for electrons is the insulator's conduction edge less the channel's. By our own rule, the glass's valence edge passes over one filled level for every 20 anions, which in oxides usually puts it 0.2 to 0.7 eV under the highest, and with nitrogen can put it further. Its conduction edge passes over up to as many empty levels that are spread over fewer than ten atoms.", "run_times": ["r²SCAN and HSE06 on the channel's crystal (4 atoms): 11 s on 16 vCPUs (Intel Xeon).", "melt, quench and vibrations of the glass with PET-MAD, 6 runs (117 atoms): 2,431 to 4,009 s each on 4 vCPUs (AMD EPYC).", "r²SCAN relaxation of the glass in the DFT code, 6 runs (117 atoms): 171 to 417 s each on 16 vCPUs (AMD EPYC).", "levels of the glass in the DFT code, once with HSE06 and twice with dielectric-dependent PBE0, 6 runs (117 atoms): 434 to 1,098 s each on 16 vCPUs (AMD EPYC, Intel Xeon).", "melt and quench of the insulator on the channel with PET-MAD, 10 runs (294 atoms): 985 to 2,356 s each on 16 vCPUs (AMD EPYC, Intel Xeon).", "r²SCAN relaxation of the stack in the DFT code, 10 runs (384 atoms): 344 to 1,113 s each on 16 vCPUs (Intel Xeon)."]}